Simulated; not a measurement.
{"formula": "Y2ScMgC", "space_group": "P4/mmm", "property": "a calculation that gave no result", "of": {"calculation": "the spins' linear response", "settings": {"transition": "Curie", "functional": "r2SCAN"}}, "method": {"name": "the spins' linear response, for the crystal as relaxed in r²SCAN", "program": "dft"}, "caution": "The crystal's structure or ground state is in some doubt; see the notes after the results.", "structure": {"cell": {"a": 5.04, "c": 4.538}, "sites": [["Y", "2e", 0, 0.5, 0.5], ["Sc", "1a", 0, 0, 0], ["Mg", "1c", 0.5, 0.5, 0], ["C", "1b", 0, 0, 0.5]], "relaxed_in": "r²SCAN", "starting_structure": "a calculated one from the Alexandria database"}, "ground_state": {"method": "r²SCAN", "program": "dft", "energy_above_hull_meV_per_atom": 17, "magnetic_order": "ferromagnetic", "kind_of_order_is_decided_in_this_method": false}, "notes_on_the_results": {"notes": ["The calculation in r²SCAN gave no ordering temperature. The response couldn't be completed, as happens where a moment dies on the finer mesh or the state is unstable, so there are no values.", "The remaining notes are on the crystal's structure and ground state.", "The magnetic order is undecided, since the lowest states are too close to rank with confidence. DFT often gives a metal weak moments that the real one lacks, so this one's may not be real."]}, "run_times": {"this_calculation": ["r²SCAN single point (5 atoms, 128 k-points, spin-polarised, light settings): 7 s on 4 vCPUs (AMD EPYC).", "r²SCAN single point with exchange couplings, stopped by an error (5 atoms, 864 k-points, spin-polarised): 2.6 min on 16 vCPUs (AMD EPYC).", "Together these used 43 vCPU-minutes."]}}